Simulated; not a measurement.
{"film": "amorphous Ga–Zn oxide (Ga:Zn = 1:5)", "defect": "two H in an oxygen vacancy", "method": "Plane-wave PAW DFT in VASP 6.6.1, with the potentials In_d, Ga_d_GW, Zn, O and H, at 450 eV, in a periodic amorphous cell of about 72 metal atoms, made self-consistent at the one k-point (¼, ¼, ¼). Each run begins with a rough one in PBEsol, which in a charged cell gives a BRMIX warning, as it starts from neutral atoms. Every run is a single point at a structure that r²SCAN relaxed in our DFT code, in a cell that a learned potential had quenched. A defect's structure is a minimum from a search about one site. It needn't be the lowest there, nor its charge the stable one. The cell has one defect for about 100 O, and a uniform background cancels any charge. Its O are matched to the perfect film's by the least movement, which also names any vacant site, and a distance from the defect is from the nearest of that site and its H. r²SCAN and LAK are meta-GGAs, and HSE06 is a screened hybrid. A quadrupole coupling, as NMR sees it, is C_Q = eQV_zz/h, where V_zz is the largest principal value in size of the electric field gradient at the nucleus, with the atoms at rest and no spin. η is that tensor's asymmetry, from 0 to 1, and near 1 the sign of C_Q means little. Q is 2.85783 for ²H, −25.58 for ¹⁷O, 772 for ¹¹⁵In, 107 for ⁷¹Ga and 122 for ⁶⁷Zn, in mb (Pyykkö, Mol. Phys. 116, 1328, 2018), the last good to 8%. The cores are frozen, so their polarisation is left out. The atoms described are any H, any hydroxyl's O, the nearest metal to any H on metal and, where electrons are trapped, the nearby metal or pair of metals whose spheres gain most s electrons in r²SCAN. Beside an H, those must also match the metals that hold the electrons in our DFT code. If that leaves no O or no metal, the most changed one is added, which is that within 4 Å whose 1s level the defect moves most, up or down. In, Ga and Zn count as bonded to O within 2.65, 2.35 and 2.5 Å, and to H within 2.45, 2.2 and 2.25, and H to O within 1.3.", "film's_making": "The film is modelled by 7 cubic, periodic and stoichiometric cells of 150 atoms, with no surface and no hydrogen of their own. A learned potential cooled each from a melt, at 30 K/ps from 1,900 to 700 K, at no pressure. Most compositions were cooled more slowly, but those like this one then tend to crystallise. 1 more of this film's cells was dropped for beginning to crystallise. r²SCAN relaxed the cells to zero pressure, though a cube keeps a shear stress of about 1 GPa, and aged them: it put a vacancy (neutral, and +2) or a proton at each O, or a hydride beside each metal atom, relaxed, undid that and relaxed again, and kept any form that was over 0.04 eV lower with no O–O or metal–metal bond. A wider search can still find lower ones. A sputtered or ALD film isn't made so, and its structure may differ.", "known_errors": "Against PySCF's r²SCAN with all electrons in 11 small molecules, the gradients at In, Ga and Zn were on average 10 to 12% too small with the usual potentials, and 2 to 4% with semicore ones, which free the next s and p shells. With either they were about 4% too small at O, and 3% too large at H. In four cells of amorphous InGaZnO₄, semicore potentials raised In's by 10%, Ga's by 9% and Zn's by 4%. No value here is corrected for that. In five defects' cells with the usual potentials, a cutoff of 600 eV or four k-points moved an element's in r²SCAN by under 1% on average. No larger cell was tried, and no second code has repeated a film.", "lab_check": "Against seven measured couplings of Zn, Ga and O in crystalline oxides and hydroxides, r²SCAN's median miss was 20%, which misses our bar of 15%, LAK's 20% and HSE06's 18%. r²SCAN's were 20 to 26% too small at three Ga, 43% at the one Zn, and up to 17% too large at three O. With semicore potentials, which we tried afterwards, its median miss was 18%. We found none at In or H, or in a film.", "series": "Quadrupole couplings: pairs of H in oxygen vacancies in amorphous Ga–Zn oxide (Ga:Zn = 1:5)", "cell": {"name": "cell 5, site 117", "atoms_with_no_defect": "Ga12 Zn60 O78", "side_Å": 12.34, "film's_density_g/cm³": 5.27}, "charge": "+2", "hydrogen_is": "one H on metal and a hydroxyl", "metals_about_the_vacant_site_in_the_perfect_film": "Zn4", "atoms_within_4_Å_of_the_defect_or_described_below,_by_their_numbers_in_this_cell,_xyz_in_Å": "the vacant site: 0.04 0.09 -0.22; H 149: 0.00 0.00 0.00; H 150: -0.39 2.86 -0.61; O 140: -0.96 3.00 -1.38; Zn 19: -0.25 0.57 1.55; Zn 52: -0.09 -1.76 -0.14; O 107: 1.38 4.20 -0.41; Zn 44: 2.03 0.29 -1.26; Zn 30: -2.45 3.95 -0.46; Zn 67: 1.01 3.84 -2.23; Zn 56: -0.71 1.43 -2.64; Zn 60: 1.78 2.72 0.74; O 104: -1.33 4.62 1.00; O 72: 1.27 1.58 -2.45; O 137: 2.68 1.04 0.36; O 94: -2.27 0.50 -1.96; O 122: 0.46 2.34 2.14; Zn 66: 0.14 5.64 0.23; Zn 58: -2.95 0.75 0.04; O 82: -1.19 -2.29 -1.66; Zn 23: -1.39 3.15 2.26; O 117: -0.06 -0.69 2.98; O 95: -1.68 -2.33 1.16; O 109: -2.16 1.36 1.83; O 79: 2.57 -1.48 -1.33; O 134: 0.96 -2.87 1.05; O 148: -3.76 2.46 -0.46; O 91: 0.09 4.25 -3.81; Zn 53: 1.42 -1.86 2.63; Zn 39: -2.83 -2.24 -0.38; Zn 47: -2.14 -1.22 -3.00; Zn 45: -3.65 1.88 -2.44; Zn 31: -2.12 -1.65 2.82; Zn 35: -1.67 3.75 -4.20", "nuclei": [{"nucleus": "²H of atom 149", "is": "an H on metal", "neighbours_(and_how_many_O_each_metal_has)": "Zn at 1.67 Å (3 O), Zn at 1.76 Å (3 O); nearest O at 2.90 and 3.04 Å", "C_Q_MHz": {"r²SCAN": 0.046, "LAK": 0.047, "HSE06": 0.048}, "η": {"r²SCAN": 0.68, "LAK": 0.69, "HSE06": 0.69}}, {"nucleus": "²H of atom 150", "is": "a hydroxyl's H", "neighbours_(and_how_many_O_each_metal_has)": "nearest O at 0.966 and 2.23 Å; its O has Zn at 1.99 Å (4 O), Zn at 2.03 Å (4 O), Zn at 2.31 Å (5 O)", "C_Q_MHz": {"r²SCAN": 0.305, "LAK": 0.305, "HSE06": 0.307}, "η": {"r²SCAN": 0.06, "LAK": 0.06, "HSE06": 0.06}}, {"nucleus": "¹⁷O of atom 140", "is": "a hydroxyl's O", "neighbours_(and_how_many_O_each_metal_has)": "Zn at 1.99 Å (4 O), Zn at 2.03 Å (4 O), Zn at 2.31 Å (5 O); H at 0.966 Å", "from_the_defect_Å": 0.97, "in_the_perfect_film": "Zn at 1.91 Å (4 O), Zn at 1.92 Å (4 O), Zn at 2.06 Å (4 O), Zn at 2.08 Å (5 O)", "moved_from_there_Å": 0.37, "in_the_perfect_film_in_r²SCAN": {"C_Q_MHz": -2.22, "η": 0.81}, "C_Q_MHz": {"r²SCAN": -6.92, "LAK": -7.31, "HSE06": -6.97}, "η": {"r²SCAN": 0.71, "LAK": 0.63, "HSE06": 0.72}}, {"nucleus": "⁶⁷Zn of atom 19", "is": "the nearest metal to an H on metal", "neighbours": "O at 1.92, 2.00 and 2.09 Å; H at 1.67 Å; nearest metal Zn at 2.87 Å", "from_the_defect_Å": 1.67, "in_the_perfect_film": "O at 1.90, 1.93, 1.99 and 2.12 Å; nearest metal Zn at 2.87 Å", "moved_from_there_Å": 0.1, "in_the_perfect_film_in_r²SCAN": {"C_Q_MHz": 23.9, "η": 0.61}, "C_Q_MHz": {"r²SCAN": 19.0, "LAK": 19.4, "HSE06": 19.7}, "η": {"r²SCAN": 0.26, "LAK": 0.24, "HSE06": 0.26}}], "other_atoms_within_4_Å": {"columns": "the atom (and its neighbours), its distance from the defect in Å, C_Q in MHz in the perfect film in r²SCAN, the same here in r²SCAN, LAK and HSE06, and η here in r²SCAN", "rows": ["Zn 52 (3 O and 1 H, was 4 O) 1.76 27.1 -23.4 -23.6 -24.3 0.62", "O 107 (Zn4) 2.23 -2.56 -2.62 -2.59 -2.67 0.74", "Zn 44 (3 O, was 4 O) 2.25 22.5 51.6 52.4 52.3 0.26", "Zn 30 (4 O) 2.33 19.8 24.8 25.2 25.1 0.33", "Zn 67 (5 O) 2.36 -27.6 -35.7 -36.1 -37.4 0.70", "Zn 56 (4 O) 2.50 32.0 22.3 22.7 -23.2 0.99", "Zn 60 (4 O) 2.56 29.1 25.0 25.4 25.3 0.53", "O 104 (Zn4) 2.57 3.30 2.86 2.69 2.96 0.78", "O 72 (GaZn3) 2.79 4.04 4.52 4.27 4.66 0.41", "O 137 (GaZn2) 2.86 3.37 3.78 3.43 3.98 0.75", "O 94 (Zn4) 2.92 1.60 -2.10 -2.00 -2.15 0.30", "O 122 (GaZn3) 2.93 2.80 2.71 2.54 2.83 0.83", "Zn 66 (4 O) 2.96 31.9 32.2 32.7 32.4 0.23", "Zn 58 (4 O) 3.04 21.7 19.7 20.2 20.0 0.86", "O 82 (Zn4) 3.05 2.15 2.07 1.90 2.17 0.84", "Zn 23 (4 O) 3.06 16.4 18.3 18.6 18.7 0.71", "O 117 (Zn4) 3.06 -2.56 -2.62 -2.47 -2.70 0.55", "O 95 (Zn4) 3.10 3.21 2.84 2.68 2.89 0.67", "O 109 (GaZn3) 3.14 3.42 -3.46 -3.37 -3.54 0.80", "O 79 (GaZn2) 3.18 5.08 4.49 4.23 4.64 0.28", "O 134 (Zn4) 3.20 1.91 2.04 1.95 2.07 0.29", "O 148 (GaZn3) 3.39 -2.91 -2.45 -2.30 -2.59 0.89", "O 91 (Zn3) 3.52 2.77 4.22 3.81 4.43 0.60", "Zn 53 (3 O) 3.52 52.0 52.2 53.1 52.7 0.27", "Zn 39 (4 O) 3.62 13.7 15.2 15.6 15.5 0.44", "Zn 47 (4 O) 3.77 19.1 18.2 18.5 18.6 0.94", "Zn 45 (4 O) 3.86 22.3 20.5 21.0 20.9 0.73", "Zn 31 (4 O) 3.90 -40.4 -42.3 -42.6 -44.4 0.40", "Zn 35 (4 O) 3.91 26.3 -27.5 -27.8 -29.1 0.26"]}, "run_times": ["r²SCAN ground state, with core levels and field gradients, in VASP, 2 runs (150 to 151 atoms): 395 to 601 s each on 16 vCPUs (AMD EPYC).", "LAK ground state, with core levels and field gradients, in VASP (151 atoms): 494 s on 16 vCPUs (AMD EPYC).", "HSE06 ground state, with core levels and field gradients, in VASP (151 atoms): 2,459 s on 16 vCPUs (AMD EPYC)."]}